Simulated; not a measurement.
{"formula": "AgAu6Zn3", "space_group": "P2_1/m", "property": "Bader charges", "method": {"name": "r²SCAN, with Bader's analysis of the density", "program": "our DFT code", "known_error": "In our tests on over 100 crystals, our DFT code's and VASP's mean charges of an element differed by 0.01 e in the median, and by about 0.3 e at most, in perchlorates, where our DFT code's match a calculation with all the electrons."}, "notes": ["Sites are numbered by element in the order of the structure's list, and are given only where an element's atoms differ by 0.05 e or more.", "A Bader charge is not an oxidation state: in a salt it's usually smaller, and in an alloy it also counts how the atoms share the space.", "Our own script averages the atoms' charges, and gives any maximum of the density on a bond between two like atoms of a non-metal or metalloid to those atoms.", "Electrons between the atoms, as in an electride, count as an atom's unless the density has a maximum there.", "The values leave out spin–orbit coupling."], "structure": {"cell": {"a": 8.493, "b": 4.228, "c": 9.166, "beta": 95.5}, "sites": [["Ag", "2e", 0.053, 0.25, 0.4049], ["Au", "2e", 0.1674, 0.25, 0.7181], ["Au", "2e", 0.3758, 0.25, 0.3084], ["Au", "2e", 0.5287, 0.25, 0.8996], ["Au", "2e", 0.7293, 0.25, 0.4823], ["Au", "2e", 0.8411, 0.25, 0.7901], ["Au", "2e", 0.9391, 0.25, 0.094], ["Zn", "2e", 0.245, 0.25, 0.0219], ["Zn", "2e", 0.4484, 0.25, 0.6033], ["Zn", "2e", 0.6538, 0.25, 0.1889]], "relaxed_in": "r²SCAN", "starting_structure": "a calculated one from the Alexandria database"}, "values": {"mean_charges_e": {"Ag": 0.24, "Au": -0.37, "Zn": 0.65}, "charges_of_unlike_sites_e": {"Au1": -0.37, "Au2": -0.42, "Au3": -0.48, "Au4": -0.39, "Au5": -0.19, "Au6": -0.33}, "mean_basin_volumes_Å3": {"Ag": 15.9, "Au": 19.1, "Zn": 11.1}}, "ground_state": {"method": "r²SCAN", "program": "our DFT code", "energy_above_hull_meV_per_atom": 9, "magnetic_order": "none"}, "run_times": {"this_property": ["Our DFT code, r²SCAN single point with Bader charges (20 atoms, 300 k-points): 91 s on 16 vCPUs (Intel Xeon)."]}}